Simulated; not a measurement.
{"formula": "SrCl2", "space_group": "Fm-3m", "property": "the cohesive energy", "method": {"name": "diffusion Monte Carlo on cohesion, starting from the crystal as relaxed in r²SCAN+rVV10", "program": "QMCPACK 4.4.0; Quantum ESPRESSO 7.5", "as_run": ["QMCPACK calculated the energy by diffusion Monte Carlo, with the nodes of LDA's orbitals, for the structure that r²SCAN+rVV10 relaxed, and moved no atom."], "by_quantity": ["cohesive energy: diffusion Monte Carlo"], "in_general": "Fixed-node diffusion Monte Carlo on LDA's orbitals with ccECP pseudopotentials, extrapolated from two supercells and two time steps, without vibrations or spin–orbit coupling. In our tests this set-up missed twelve simple crystals' measurements without zero-point energy (Goldzak et al., 2022) by 0.05 eV per atom on average and 0.12 at most. r²SCAN's average was 0.06. This set-up missed some compounds of Ti or later groups' metals by up to 0.8. Quantum ESPRESSO gives the crystal's orbitals and size corrections, and QMCPACK its energy. The free atoms are QMCPACK's on PySCF's orbitals, or PySCF's alone for H, Li, Be, Na and Mg. Our own scripts extrapolate the energies.", "caveats": ["The error is that of the walks' statistics and of the extrapolation from two supercells to an endless crystal, with an allowance for the fixed nodes and the pseudopotentials. That allowance, 0.06 eV per atom, mostly cancels between two forms of one formula. But a run scatters by about 0.02, or about its statistical error where that is larger, and such scatter doesn't cancel."]}, "notes": ["QMCPACK calculated the energy by diffusion Monte Carlo, with the nodes of LDA's orbitals, for the structure that r²SCAN+rVV10 relaxed, and moved no atom.", "The error is that of the walks' statistics and of the extrapolation from two supercells to an endless crystal, with an allowance for the fixed nodes and the pseudopotentials. That allowance, 0.06 eV per atom, mostly cancels between two forms of one formula. But a run scatters by about 0.02, or about its statistical error where that is larger, and such scatter doesn't cancel. The statistical error is a chosen aim, which longer walks would lower."], "structure": {"cell": {"a": 6.95}, "sites": [["Sr", "4a", 0, 0, 0], ["Cl", "8c", 0.25, 0.25, 0.25]], "relaxed_in": "r²SCAN+rVV10", "starting_structure": "a measured one from the Crystallography Open Database"}, "values": {"cohesive_energy_by_diffusion_Monte_Carlo_in_eV_per_atom": 4.37, "correction_by_diffusion_Monte_Carlo_to_the_cohesive_energy_in_eV_per_atom": -0.08}, "notes_on_the_results": {"notes": ["Cohesive energy by diffusion Monte Carlo: 4.37 ± 0.09 eV per atom, from free atoms with the same pseudopotentials, without zero-point motion.", "r²SCAN+rVV10 itself gives 4.45 eV per atom, so the correction by diffusion Monte Carlo is −0.08 ± 0.09.", "The walks were in supercells of 9 and 36 atoms at a time step of 0.025 Ha⁻¹, and in the smaller at 0.05 too. Their cohesive energies were first corrected in LDA, by −0.118 and −0.001 eV per atom for their k-points, and by −0.629 and −0.157 for their size, after Kwee, Zhang and Krakauer (2008). The extrapolation to an endless crystal then changes the larger's by +0.050, and that to no time step by +0.018. The walks' statistics alone give an error of 0.020."], "on_the_method": {"uncertainty_of_the_calculation": {"cohesive energy": "0.09 eV per atom"}}}, "run_times": {"this_calculation": ["Quantum ESPRESSO, LDA ground states without and with the KZK finite-size correction (3 atoms, 6×6×6 k-mesh, 170 Ry cutoff): 15 s on 16 vCPUs (AMD EPYC)."]}}